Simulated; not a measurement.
{"formula": "C30H30CoN4O10", "space_group": "P-1", "property": "orbital make-up of the electronic states", "method": {"name": "r²SCAN+rVV10, with Löwdin's projections of the states", "program": "our DFT code", "known_error": "In our tests on 61 crystals, our DFT code and VASP agreed within 0.05 eV on a centre and 1 point on a share nine times in ten, but another choice of orbitals often changes a share by 10 to 60% of itself, and typically moves a centre by 0.1 eV, or by 0.3 for an early metal's d and 0.7 for a metal's p."}, "notes": ["Our DFT code projects the states on free atoms' orbitals, made orthogonal by Löwdin's method, and our own script averages over energy, so counts and shares are approximate.", "A shell's centre is the mean energy of the middle 80% of its filled states, over all its element's atoms, and its marks are the means around their 10% and 90% points. Its count includes its share of the bonds, so a formally empty shell has one too.", "Energies are from the valence-band top, and states are counted down to −12 eV. A shell may have gaps between its marks, so its centre is a mean and needn't be a level. Weight in a distant band can pull a mark far out, and the centre too.", "The shares of the highest filled and the lowest empty state are means over any states that are degenerate with them. Those within 0.3 eV can differ, since a flatter band nearby can outweigh that state.", "The rest of the states lies in shells that aren't named, such as most elements' outer s, or in no orbital, as between the atoms. Most metals' empty p shells aren't projected on, so their neighbours' counts and shares take in part of that weight.", "The remaining notes are on the crystal's structure and ground state.", "Without a U, the gap in r²SCAN+rVV10 of a compound with moments on an open d shell can be several times too narrow.", "r²SCAN+rVV10 can choose the wrong magnetic order, or give one to a crystal that really has none."], "caution": "Some of these results are doubtful; see the notes after them.", "structure": {"cell": {"a": 8.076, "b": 9.095, "c": 9.536, "alpha": 85.56, "beta": 81.01, "gamma": 85.16}, "sites": [["N", "2i", 0.2318, 0.1496, 0.7723], ["N", "2i", 0.2309, 0.5315, 0.01], ["H", "2i", 0.0155, 0.6492, 0.4614], ["H", "2i", 0.1273, 0.121, 0.4481], ["H", "2i", 0.1728, 0.4742, 0.6166], ["H", "2i", 0.1543, 0.8814, 0.3468], ["H", "2i", 0.1709, 0.6293, 0.0458], ["H", "2i", 0.2774, 0.4118, 0.8311], ["H", "2i", 0.2625, 0.5914, 0.2665], ["H", "2i", 0.2867, 0.8561, 0.1801], ["H", "2i", 0.3265, 0.9955, 0.2884], ["H", "2i", 0.284, 0.8292, 0.6272], ["H", "2i", 0.4425, 0.9523, 0.611], ["H", "2i", 0.3998, 0.2644, 0.9571], ["H", "2i", 0.4127, 0.4338, 0.4362], ["H", "2i", 0.4497, 0.8878, 0.874], ["H", "2i", 0.4622, 0.8066, 0.4945], ["Co", "1a", 0, 0, 0], ["C", "2i", 0.0249, 0.6738, 0.5689], ["C", "2i", 0.0476, 0.159, 0.243], ["C", "2i", 0.0446, 0.7462, 0.8482], ["C", "2i", 0.057, 0.1937, 0.3793], ["C", "2i", 0.1118, 0.5778, 0.6539], ["C", "2i", 0.1225, 0.6112, 0.7947], ["C", "2i", 0.215, 0.5106, 0.8782], ["C", "2i", 0.2289, 0.9362, 0.2554], ["C", "2i", 0.3209, 0.439, 0.1011], ["C", "2i", 0.3269, 0.4866, 0.2356], ["C", "2i", 0.4023, 0.3038, 0.0611], ["C", "2i", 0.4115, 0.3977, 0.3306], ["C", "2i", 0.42, 0.8367, 0.6035], ["C", "2i", 0.4869, 0.2173, 0.1568], ["C", "2i", 0.4918, 0.2613, 0.2935], ["O", "2i", 0.0548, 0.7835, 0.9752], ["O", "2i", 0.1064, 0.1983, 0.7192], ["O", "2i", 0.123, 0.0362, 0.1791], ["O", "2i", 0.2211, 0.0431, 0.869], ["O", "2i", 0.3713, 0.2014, 0.7356]], "relaxed_in": "r²SCAN+rVV10", "starting_structure": "a measured one from the Crystallography Open Database"}, "values": {"filled_shells": {"N 2p": {"electrons_per_atom": 2.5, "centre_eV": -7.98, "lower_mark_eV": -10.5, "upper_mark_eV": -3.8}, "H 1s": {"electrons_per_atom": 0.6, "centre_eV": -6.36, "lower_mark_eV": -10.3, "upper_mark_eV": -3.9}, "Co 3d": {"electrons_per_atom": 7.2, "centre_eV": -1.73, "lower_mark_eV": -4.9, "upper_mark_eV": 0.0}, "C 2p": {"electrons_per_atom": 2.7, "centre_eV": -5.67, "lower_mark_eV": -9.9, "upper_mark_eV": -1.9}, "O 2p": {"electrons_per_atom": 4.5, "centre_eV": -4.71, "lower_mark_eV": -9.3, "upper_mark_eV": -1.6}}, "shares_within_0.3_eV_of_the_valence_band_top_percent": {"Co 3d": 88, "O 2p": 8, "C 2p": 2, "N 2p": 1, "the rest": 1}, "shares_within_0.3_eV_of_the_conduction_band_bottom_percent": {"C 2p": 70, "N 2p": 11, "Co 3d": 10, "O 2p": 6, "H 1s": 1, "the rest": 3}, "shares_of_the_highest_filled_state_percent": {"Co 3d": 93, "O 2p": 4, "C 2p": 2, "the rest": 1}, "shares_of_the_lowest_empty_state_percent": {"C 2p": 56, "Co 3d": 29, "N 2p": 9, "O 2p": 4, "the rest": 2}, "other_spins_edge_below_the_valence_band_top_eV": 0.3, "other_spins_edge_above_the_conduction_band_bottom_eV": 0.19, "top_and_bottom_have_opposite_spins": false}, "ground_state": {"method": "r²SCAN+rVV10", "program": "our DFT code", "energy_above_hull_meV_per_atom": 310, "magnetic_order": "ferromagnetic", "kind_of_order_is_decided_in_this_method": false}, "notes_on_the_results": {"notes": ["What a shell has below the lowest energy that is counted, as in the 2s bands of N, O and F, is left out, so its count can be short. That limit may run through a band here, so the marks and centres of N 2p and H 1s may depend on it.", "The remaining notes are on the crystal's structure and ground state.", "Its volume ends 6% smaller than in the measured structure from which it began. The calculation leaves out thermal and zero-point expansion.", "The magnetic order is undecided, since the lowest states are too close to rank with confidence. The spins lie 8.1 Å or more apart and hardly couple, so they would be paramagnetic at all but the lowest temperatures."]}, "run_times": {"this_property": ["Our DFT code, r²SCAN+rVV10 single point with density of states (75 atoms, 36 k-points, 252-point k-mesh for the density of states, spin-polarised): 14 min on 16 vCPUs (AMD EPYC)."]}}